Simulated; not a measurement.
{"formula": "TlBiS2", "space_group": "R-3m", "property": "relaxed structure and ground state", "method": {"name": "PBE+D3", "program": "dft", "in_general": "The crystal is relaxed with density functional theory in a plane-wave PAW code, using PBE+D3, with spin. That is PBE, a GGA functional, with the D3(BJ) correction for dispersion forces. DFT starts from a learned potential's guess (PET-MAD or PET-OMat) where that lies near the starting structure, and from the starting structure too where the guess goes far. A few collinear magnetic orders are tried wherever a moment survives, and the relaxation keeps the starting symmetry unless such an order lowers it. All this is at 0 K, for perfectly ordered crystals, without zero-point energy, spin–orbit coupling or a Hubbard U.", "caveats": ["Spin–orbit coupling, which is left out, may narrow or close this gap. In our tests on 266 insulators with bismuth, pooled over methods from PBE and r²SCAN to hybrids and G₀W₀, it took 0.45 eV off the gap in the median, and up to 1.7."]}, "structure": {"cell": {"a": 4.098, "c": 22.002}, "sites": [["Tl", "3a", 0, 0, 0], ["Bi", "3b", 0, 0, 0.5], ["S", "6c", 0, 0, 0.238]], "relaxed_in": "PBE+D3", "starting_structure": "a measured one from the Crystallography Open Database", "before_relaxation": {"space_group": "R-3m", "cell": {"a": 4.104, "c": 21.872}, "sites": [["Tl", "3a", 0, 0, 0], ["Bi", "3b", 0, 0, 0.5], ["S", "6c", 0, 0, 0.2376]]}}, "values": {"volume_Å3_per_atom": 26.67, "density_g_per_cm3": 7.43, "formation_energy_eV_per_atom": -0.474, "band_gap_eV": 0.37, "least_direct_gap_eV": 0.37, "magnetic_order": "none"}, "measured": ["Measured at 295 K: a = 4.104 Å and c = 21.872 Å (Teske and Bensch, Acta Crystallographica E, 2006; COD 2209681). The relaxed volume is 0.3% larger. In the measured cell, the relaxed fractional coordinates put every atom within 0.01 Å of its measured place."], "notes_on_the_results": {"notes": ["Relaxed TlBiS₂: space group R-3m, 4 atoms in the primitive cell, 26.67 Å³ per atom, 7.43 g/cm³", "Neighbours: Tl has 6 S at 3.16 Å [TlS₆ octahedron, angles 81 to 99°]. Bi has 6 S at 2.84 Å [BiS₆ octahedron]. S has 3 Bi at 2.84 Å and 3 Tl at 3.16 Å.", "Formation energy: −0.474 eV per atom, from hcp Tl (space group P6_3/mmc), rhombohedral Bi (space group R-3m) and orthorhombic S₈ (space group Fddd).", "Magnetism: no moments survive from a start with parallel spins.", "Band gap (PBE+D3): 0.37 eV, direct, at Γ. Spin–orbit coupling, which is left out, may narrow or close this gap. In our tests on 266 insulators with bismuth, pooled over methods from PBE and r²SCAN to hybrids and G₀W₀, it took 0.45 eV off the gap in the median, and up to 1.7."]}, "run_times": {"this_calculation": ["PBE+D3 single point, 3 runs (4 atoms): from 2 s (108 k-points, light settings) to 3 s (108 k-points, spin-polarised, light settings) on 4 vCPUs (AMD EPYC), summing to 8 s.", "PBE+D3 relaxation, 2 runs (4 atoms): 4 s (196 k-points, 7 steps) and 5 s (392 k-points, 5 steps) on 4 vCPUs (AMD EPYC).", "PBE+D3 single point with band energies, 2 runs (4 atoms, 256 k-points): 3 s (bands at 14 k-points) and 4 s (bands at 150 k-points) on 4 vCPUs (AMD EPYC).", "s-dftd3, D3 dispersion energies at several volumes (4 atoms): 1 s on 4 vCPUs (Intel Xeon).", "Together these used 1.7 vCPU-minutes."]}}